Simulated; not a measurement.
{"formula": "Cu3PS4", "space_group": "Pmn2_1", "property": "each d shell's own U and V, and the gap and moments with them", "method": {"name": "linear response for U and V, starting from the crystal as relaxed in r²SCAN", "program": "dft", "settings": {"element": "Cu"}, "run_in": "PBEsol+U+V", "as_run": ["Linear response in the DFT code, in PBEsol, gives this crystal no U. Cu has a full d shell, with every orbital at least 96% filled, and a full shell barely responds to a shift of its levels, so that a U from it would mean nothing."], "in_general": "U, the repulsion within a d shell, and V, that with the ligands' p shells, come from their occupations' response to shifted levels, self-consistently in PBEsol, on the ground state's structure and magnetic order. A U belongs to its functional and orbitals, here the 2+ ions'. Gaps missed measured ones by 0.7 eV on average. A 3d oxide's valence top can be falsely O p, as in LiCoO₂. The DFT code calculates the states, their responses and each U and V. Our own scripts take means, gaps and orbitals' shares from its outputs, and the middle of any V that it gives only as a range."}, "structure": {"cell": {"a": 7.22, "b": 6.291, "c": 6.038}, "sites": [["Cu", "2a", 0, 0.1514, 0], ["Cu", "4b", 0.2471, 0.3248, 0.4924], ["P", "2a", 0, 0.8256, 0.5027], ["S", "2a", 0, 0.1355, 0.6231], ["S", "2a", 0, 0.8213, 0.158], ["S", "4b", 0.2372, 0.668, 0.6183]], "relaxed_in": "r²SCAN", "starting_structure": "a measured one from the Crystallography Open Database"}, "values": {"mean_U_by_linear_response_in_eV": null, "mean_V_to_the_ligands_by_linear_response_in_eV": null, "band_gap_by_PBEsol+U+V_in_eV": null, "largest_moment_of_an_atom_by_PBEsol+U+V_in_μB": null, "d_share_of_the_valence-band_top_by_PBEsol+U+V_in_%": null}, "notes_on_the_results": {"notes": ["Linear response in the DFT code, in PBEsol, gives this crystal no U. Cu has a full d shell, with every orbital at least 96% filled, and a full shell barely responds to a shift of its levels, so that a U from it would mean nothing."]}, "run_times": {"this_calculation": ["PBEsol+U+V ground state (16 atoms, 2×2×2 k-mesh): 4 s on 16 vCPUs (Intel Xeon)."]}}